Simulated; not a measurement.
{"material": "amorphous SiO₂/largely crystalline HfO₂ with an oxide layer of 50% La and 50% Ra", "family": "dipole layers between amorphous silica and largely crystalline hafnia", "design": {"dopant": "La", "codopant": "Ra", "share": 50}, "added_cations_1e14_per_cm2": {"La": 3.63, "Ra": 3.63}, "method": "Learned potentials made this structure. NEP89 quenched the two films, and PET-MAD relaxed them, and then, with every mass set to 25 u, melted the middle of the stack at 5000 K, held it at 3200 K for 4.5 ps, cooled it to 1400 K in 9 ps and then to 100 K, and relaxed it. r²SCAN at 500 eV (PAW, Γ point, dipole correction) then relaxed it for up to 12 steps, towards 0.12 eV/Å. Atoms tagged 0 stayed where the potentials put them, and those tagged 2 moved as one body. The undoped stacks' and crystalline oxides' values were calculated beforehand in the DFT code, with the same PAW files. A threshold shift is the vacuum step of a blank, which is the same stack with a layer of HfO₂, less this stack's.", "check_against_measurements": "This method missed its check: for six elements, differences between mean shifts were 0.32 V off, where 0.25 was allowed and predicting no change gives 0.44. That supports a large change's direction, and not its size. The other quantities are unchecked. No measured shift was compared for Ra.", "limits": "There is no silicon channel, gate metal or fixed charge, and the layer was put at the interface by hand. The potentials have no explicit long-range electrostatics. PET-MAD's energies favour large dipoles more than r²SCAN's do, so it probably exaggerates differences between layers. The slab's free faces can set its gap. The melt's height is fixed by an assumed volume for each oxide, which the added thickness mostly repeats.", "note": "This is one small glass. Its step scatters from glass to glass by 0.6 to 1.2 V, depending on the layer, so only the mean of many is a prediction. A state's shares are as the DFT code divides it among the atoms, and another division would give other shares.", "zero_of_the_shifts": "The blank only adds HfO₂ to HfO₂, which should shift nothing, yet its vacuum step lies 0.26 ± 0.05 V from that of the stack with no layer, for an unknown cause. So the zero of these shifts is unsure by about that much, and those from the blank were mostly more negative than the measured ones.", "threshold_shift_of_all_cells_V": {"mean": -1.103, "standard_error": 0.084, "cells": 127, "mean_from_the_stack_with_no_layer": -0.842}, "r2SCAN": {"vacuum_step_hafnia_less_silica_eV": 0.552, "slab_gap_eV": 3.317, "highest_filled_state_shares": {"O": 0.96, "Si": 0.0, "Hf": 0.04, "Ra": 0.0, "La": 0.0}, "lowest_empty_state_shares": {"O": 0.67, "Si": 0.2, "Hf": 0.01, "Ra": 0.06, "La": 0.05}, "threshold_shift_V": -1.655, "largest_force_left_eV_per_angstrom": 0.093, "dopants": {"La": {"effective_coordination_number": 4.89, "oxygen_bond_angstrom": 2.368, "share_of_its_oxygens_on_Si": 0.24, "share_of_its_oxygens_on_Hf": 0.71}, "Ra": {"effective_coordination_number": 5.43, "oxygen_bond_angstrom": 2.774, "share_of_its_oxygens_on_Si": 0.43, "share_of_its_oxygens_on_Hf": 0.52}}, "Si_O_Si_bridges": 44, "oxygens_on_one_Si": 8, "O_O_bonds": 0}, "structure_from_the_learned_potentials": {"cell_angstrom": [10.5, 10.5, 30.0], "elements": "O Si O Si O O Si Si O Si O Si O O O O Si O O O O Si Si O O O Si O O O O O Si O O O O Si O O O O Si O O Si Si Si O O O Si O O Si O O O O O O Si Si O O O O O Si Si Si Si O O O O O Hf O Hf O Hf O O O O Hf O O O Hf O O O Hf Hf O O O O O Hf O O O Hf O O O O O Hf Hf Hf Hf Hf Hf O O Hf O O O O Hf Hf O Hf O O Hf O Hf O O O O Hf Hf Hf O O O O O Ra La O O O O O Ra O Ra La O La O La Ra O", "tags": "110001111000001110101000011001101010100010010100000011001001111111111100121211121111221212211211111221221222122112122122212212122222111122121211111111111111111111", "positions_angstrom": [[9.367, 7.764, 11.607], [6.137, 1.202, 10.594], [5.775, 4.204, 5.628], [0.482, 7.724, 6.271], [7.397, 4.171, 7.637], [2.804, 3.389, 9.958], [4.504, 8.088, 11.877], [10.218, 4.451, 15.952], [6.753, 10.254, 9.96], [7.151, 4.893, 6.191], [1.87, 5.605, 8.506], [2.647, 4.184, 8.516], [4.549, 8.046, 6.529], [10.038, 4.964, 7.502], [6.807, 2.403, 9.705], [10.034, 6.075, 15.847], [6.437, 6.587, 9.887], [0.224, 9.252, 5.726], [7.528, 5.598, 10.685], [6.677, 8.81, 7.642], [5.583, 8.983, 12.64], [1.114, 0.074, 6.179], [10.056, 5.0, 5.871], [2.691, 8.866, 8.432], [0.391, 0.531, 7.547], [7.622, 7.712, 9.77], [2.935, 1.815, 10.423], [0.072, 7.45, 7.846], [1.223, 1.496, 5.398], [1.034, 9.018, 10.434], [2.571, 0.578, 9.454], [8.544, 4.627, 5.367], [2.481, 9.502, 9.853], [0.797, 4.043, 5.391], [0.926, 8.355, 13.103], [3.434, 2.932, 5.682], [9.425, 5.213, 12.374], [5.918, 7.465, 7.16], [4.088, 4.281, 7.781], [10.306, 6.548, 5.389], [9.144, 3.773, 16.915], [8.363, 1.619, 7.732], [0.286, 5.98, 8.527], [10.161, 5.875, 9.997], [2.669, 10.062, 6.232], [9.042, 6.191, 11.115], [9.507, 0.617, 8.355], [7.537, 9.067, 8.987], [5.611, 6.534, 8.452], [2.092, 7.518, 6.219], [8.942, 9.605, 8.459], [4.738, 3.371, 6.585], [9.868, 2.548, 12.087], [9.96, 1.236, 9.814], [7.131, 2.637, 8.122], [1.788, 3.089, 7.644], [7.722, 3.45, 13.281], [5.706, 2.26, 7.355], [6.842, 6.506, 6.223], [4.522, 1.509, 10.748], [3.776, 7.062, 12.846], [0.059, 1.305, 11.315], [9.287, 3.711, 13.03], [5.339, 6.976, 10.955], [6.672, 1.317, 12.131], [7.584, 0.978, 14.448], [7.67, 7.738, 14.458], [3.605, 9.032, 10.903], [0.194, 8.831, 11.816], [6.756, 2.123, 13.621], [1.808, 2.898, 6.007], [3.081, 8.616, 6.866], [2.041, 2.68, 20.915], [2.052, 8.974, 24.629], [0.316, 5.407, 18.979], [5.552, 8.972, 24.625], [9.066, 5.387, 20.925], [0.235, 6.771, 20.531], [7.342, 8.176, 18.948], [3.803, 2.574, 24.191], [5.547, 0.207, 20.985], [3.776, 1.548, 20.468], [3.217, 2.683, 18.625], [7.69, 5.584, 18.744], [3.805, 4.044, 22.8], [7.304, 4.043, 22.81], [7.32, 6.715, 20.466], [2.061, 6.531, 24.574], [2.143, 7.861, 20.444], [0.302, 4.047, 22.813], [7.301, 2.57, 24.196], [3.803, 10.483, 19.11], [7.526, 2.689, 18.631], [9.051, 6.53, 24.581], [3.904, 6.67, 20.463], [0.267, 1.535, 20.547], [9.01, 2.713, 20.69], [1.281, 4.224, 16.361], [3.219, 5.529, 18.781], [2.056, 3.722, 24.621], [7.306, 1.317, 22.61], [5.625, 9.386, 19.378], [3.81, 6.572, 22.615], [0.294, 1.321, 22.615], [8.812, 9.661, 17.158], [5.555, 5.161, 23.098], [0.3, 9.292, 22.816], [7.305, 6.57, 22.619], [5.441, 2.658, 20.331], [3.8, 9.292, 22.809], [9.05, 3.721, 24.629], [9.038, 4.038, 19.09], [4.385, 8.096, 16.73], [3.803, 7.823, 24.202], [1.935, 4.069, 19.463], [0.302, 7.825, 24.209], [9.052, 5.162, 23.105], [9.064, 7.932, 20.743], [5.553, 1.278, 24.561], [7.302, 7.822, 24.205], [3.801, 1.317, 22.61], [9.144, 0.157, 20.922], [7.304, 9.289, 22.811], [5.553, 6.528, 24.575], [1.991, 9.433, 19.226], [0.3, 2.574, 24.199], [7.278, 0.178, 19.114], [5.553, 10.406, 23.092], [0.304, 6.573, 22.624], [9.05, 8.973, 24.633], [2.05, 10.409, 23.098], [5.549, 3.72, 24.622], [9.083, 9.409, 19.278], [5.569, 7.974, 20.812], [2.04, 5.412, 21.026], [1.979, 0.152, 20.948], [2.05, 1.282, 24.566], [9.05, 10.41, 23.099], [7.193, 1.693, 20.483], [2.055, 5.163, 23.099], [5.81, 6.686, 16.396], [9.048, 1.279, 24.572], [3.161, 6.833, 15.689], [5.557, 5.458, 20.805], [0.205, 8.107, 18.823], [1.685, 6.051, 13.586], [1.482, 6.697, 17.221], [5.537, 2.751, 14.401], [2.446, 8.992, 17.262], [10.043, 10.376, 12.019], [4.359, 7.807, 18.677], [0.368, 0.192, 18.923], [1.732, 1.578, 16.782], [1.678, 1.599, 11.505], [5.42, 4.286, 18.011], [7.391, 0.848, 16.859], [10.118, 3.772, 14.413], [7.692, 9.439, 13.15], [5.688, 9.632, 17.027], [8.025, 7.39, 16.716], [5.892, 5.743, 13.917], [0.349, 2.856, 18.916]]}, "structure_after_r2SCAN": {"cell_angstrom": [10.5, 10.5, 30.0], "elements": "O Si O Si O O Si Si O Si O Si O O O O Si O O O O Si Si O O O Si O O O O O Si O O O O Si O O O O Si O O Si Si Si O O O Si O O Si O O O O O O Si Si O O O O O Si Si Si Si O O O O O Hf O Hf O Hf O O O O Hf O O O Hf O O O Hf Hf O O O O O Hf O O O Hf O O O O O Hf Hf Hf Hf Hf Hf O O Hf O O O O Hf Hf O Hf O O Hf O Hf O O O O Hf Hf Hf O O O O O Ra La O O O O O Ra O Ra La O La O La Ra O", "tags": "110001111000001110101000011001101010100010010100000011001001111111111100121211121111221212211211111221221222122112122122212212122222111122121211111111111111111111", "positions_angstrom": [[9.414, 7.662, 11.581], [6.159, 1.203, 10.586], [5.775, 4.204, 5.628], [0.482, 7.724, 6.271], [7.397, 4.171, 7.637], [2.812, 3.346, 9.924], [4.497, 7.895, 11.852], [10.362, 4.039, 16.008], [6.752, 10.316, 9.859], [7.151, 4.893, 6.191], [1.87, 5.605, 8.506], [2.647, 4.184, 8.516], [4.549, 8.046, 6.529], [10.038, 4.964, 7.502], [6.804, 2.439, 9.702], [10.163, 5.673, 16.056], [6.418, 6.547, 9.914], [0.224, 9.252, 5.726], [7.598, 5.577, 10.576], [6.677, 8.81, 7.642], [5.667, 8.707, 12.571], [1.114, 0.074, 6.179], [10.056, 5.0, 5.871], [2.691, 8.866, 8.432], [0.391, 0.531, 7.547], [7.464, 7.803, 9.898], [2.942, 1.785, 10.447], [0.072, 7.45, 7.846], [1.223, 1.496, 5.398], [1.137, 8.893, 10.528], [2.584, 0.514, 9.521], [8.544, 4.627, 5.367], [2.544, 9.427, 9.898], [0.797, 4.043, 5.391], [0.779, 8.42, 13.244], [3.434, 2.932, 5.682], [9.411, 5.094, 12.375], [5.918, 7.465, 7.16], [4.088, 4.281, 7.781], [10.306, 6.548, 5.389], [9.339, 3.243, 16.943], [8.363, 1.619, 7.732], [0.286, 5.98, 8.527], [10.203, 5.808, 9.996], [2.669, 10.062, 6.232], [9.083, 6.091, 11.129], [9.507, 0.617, 8.355], [7.537, 9.067, 8.987], [5.611, 6.534, 8.452], [2.092, 7.518, 6.219], [8.942, 9.605, 8.459], [4.738, 3.371, 6.585], [9.795, 2.471, 12.06], [9.986, 1.243, 9.782], [7.131, 2.637, 8.122], [1.788, 3.089, 7.644], [7.712, 3.326, 13.4], [5.706, 2.26, 7.355], [6.842, 6.506, 6.223], [4.538, 1.516, 10.746], [3.583, 7.015, 12.781], [0.042, 1.27, 11.303], [9.255, 3.6, 13.071], [5.254, 6.679, 10.972], [6.707, 1.245, 12.111], [7.393, 0.841, 14.533], [7.695, 7.552, 14.535], [3.749, 8.935, 10.827], [0.192, 8.787, 11.855], [6.686, 2.007, 13.626], [1.808, 2.898, 6.007], [3.081, 8.616, 6.866], [2.206, 2.145, 21.033], [2.225, 8.432, 24.719], [0.502, 4.861, 19.076], [5.725, 8.43, 24.715], [9.241, 4.847, 21.009], [0.406, 6.228, 20.624], [7.515, 7.65, 19.034], [3.976, 2.033, 24.281], [5.728, -0.323, 21.082], [3.951, 1.023, 20.552], [3.393, 2.125, 18.745], [7.883, 5.05, 18.828], [3.978, 3.502, 22.89], [7.477, 3.501, 22.899], [7.493, 6.165, 20.542], [2.234, 5.99, 24.664], [2.314, 7.318, 20.54], [0.475, 3.505, 22.903], [7.475, 2.028, 24.286], [3.979, 9.945, 19.224], [7.716, 2.139, 18.69], [9.225, 5.988, 24.671], [4.072, 6.129, 20.55], [0.437, 1.0, 20.639], [9.183, 2.188, 20.766], [1.425, 3.782, 16.339], [3.371, 4.993, 18.86], [2.229, 3.181, 24.711], [7.479, 0.776, 22.7], [5.8, 8.863, 19.49], [3.984, 6.031, 22.705], [0.468, 0.779, 22.705], [8.994, 9.19, 17.256], [5.728, 4.62, 23.187], [0.473, 8.751, 22.905], [7.478, 6.029, 22.708], [5.626, 2.122, 20.432], [3.974, 8.751, 22.898], [9.223, 3.18, 24.719], [9.221, 3.509, 19.155], [4.531, 7.664, 16.852], [3.977, 7.282, 24.292], [2.12, 3.509, 19.567], [0.475, 7.284, 24.299], [9.225, 4.621, 23.195], [9.231, 7.393, 20.833], [5.727, 0.737, 24.651], [7.476, 7.281, 24.295], [3.974, 0.776, 22.699], [9.325, -0.382, 21.016], [7.478, 8.748, 22.901], [5.727, 5.987, 24.665], [2.168, 8.901, 19.337], [0.474, 2.033, 24.289], [7.457, -0.355, 19.235], [5.726, 9.864, 23.182], [0.477, 6.032, 22.713], [9.223, 8.432, 24.723], [2.224, 9.868, 23.188], [5.723, 3.179, 24.712], [9.263, 8.874, 19.38], [5.738, 7.442, 20.904], [2.223, 4.87, 21.118], [2.149, -0.385, 21.041], [2.224, 0.741, 24.656], [9.224, 9.868, 23.189], [7.367, 1.168, 20.587], [2.228, 4.621, 23.189], [5.944, 6.237, 16.528], [9.222, 0.738, 24.662], [3.35, 6.446, 15.699], [5.73, 4.927, 20.874], [0.389, 7.572, 18.933], [1.516, 6.033, 13.743], [1.708, 6.142, 17.361], [5.372, 2.676, 14.171], [2.6, 8.503, 17.354], [10.027, 10.324, 11.933], [4.492, 7.295, 18.782], [0.548, -0.341, 19.025], [1.772, 1.055, 16.908], [1.659, 1.602, 11.507], [5.6, 3.756, 18.118], [7.588, 0.387, 16.996], [10.173, 3.621, 14.388], [7.694, 9.236, 13.273], [5.856, 9.168, 17.139], [8.118, 6.95, 16.762], [5.564, 5.471, 14.03], [0.528, 2.316, 18.995]]}, "run_times": ["melt and quench of 2 cells with the learned potential PET-MAD, 64 runs (162 atoms): 2,928 to 5,736 s each on 4 vCPUs (AMD EPYC, Intel Xeon).", "r²SCAN relaxation, 128 runs (162 atoms): 255 to 2,929 s each on 16 vCPUs (AMD EPYC, Intel Xeon).", "HSE06 single point, 4 runs (162 atoms): 498 to 577 s each on 16 vCPUs (AMD EPYC)."]}